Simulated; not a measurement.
{"formula": "AgV4O10", "space_group": "P1", "property": "a calculation that gave no result", "of": {"calculation": "a search for hops corrected in HSE06", "settings": {"ion": "Ag", "by": "vacancy", "directions": 1}}, "method": {"name": "a search for hops corrected in HSE06, for the crystal as relaxed in r²SCAN+U (U = 1 eV on V)", "program": "dft"}, "notes": ["The remaining notes are on the crystal's structure and ground state.", "r²SCAN+U can choose the wrong magnetic order, or give one to a crystal that really has none.", "A U can give moments to a compound with one d electron that really has none, as it does the metal SrVO₃, and VO₂, whose ions really pair.", "With a U, an order of the d orbitals can distort a crystal far more than it really does."], "caution": "Some of these results are doubtful; see the notes after them.", "structure": {"cell": {"a": 6.078, "b": 7.241, "c": 9.528, "alpha": 69.32, "beta": 85.13, "gamma": 73.01}, "sites": [["Ag", "1a", 0, 0, 0], ["Ag", "1a", 0.0089, 0.491, 0.0026], ["V", "1a", 0.2689, 0.8458, 0.691], ["V", "1a", 0.2707, 0.3428, 0.6952], ["V", "1a", 0.3409, 0.7391, 0.3488], ["V", "1a", 0.3418, 0.2411, 0.3452], ["V", "1a", 0.6859, 0.9943, 0.691], ["V", "1a", 0.6874, 0.4919, 0.694], ["V", "1a", 0.9315, 0.0882, 0.3527], ["V", "1a", 0.9318, 0.5864, 0.3536], ["O", "1a", 0.0037, 0.8034, 0.3826], ["O", "1a", 0.0059, 0.3083, 0.3836], ["O", "1a", 0.2245, 0.2654, 0.873], ["O", "1a", 0.2273, 0.7765, 0.8682], ["O", "1a", 0.2797, 0.4842, 0.4034], ["O", "1a", 0.282, 0.9739, 0.3989], ["O", "1a", 0.3351, 0.6044, 0.6519], ["O", "1a", 0.337, 0.0942, 0.6466], ["O", "1a", 0.3486, 0.8177, 0.1713], ["O", "1a", 0.3518, 0.3259, 0.167], ["O", "1a", 0.6079, 0.2731, 0.664], ["O", "1a", 0.6095, 0.7772, 0.6646], ["O", "1a", 0.6412, 0.6326, 0.4127], ["O", "1a", 0.6477, 0.1322, 0.4124], ["O", "1a", 0.7353, 0.3997, 0.8715], ["O", "1a", 0.739, 0.9012, 0.8678], ["O", "1a", 0.9149, 0.6748, 0.172], ["O", "1a", 0.9155, 0.1752, 0.1709], ["O", "1a", 0.9628, 0.4559, 0.6221], ["O", "1a", 0.9719, 0.955, 0.6195]], "relaxed_in": "r²SCAN+U (U = 1 eV on V)", "starting_structure": "a calculated one from the Materials Project"}, "ground_state": {"method": "r²SCAN+U", "program": "dft", "energy_above_hull_meV_per_atom": 13, "magnetic_order": "antiferromagnetic", "kind_of_order_is_decided_in_this_method": false}, "notes_on_the_results": {"notes": ["Those differ slightly, which adds to the error of any difference between the runs, and can by itself fail a check.", "No barrier is given for Ag by vacancies, since in the supercell of one of the vacancy's forms, atoms over 4.5 Å from the vacancy ended with their orbitals filled otherwise than in the perfect crystal. The search ran in the learned potential PET-OMat, in a supercell of 120 atoms that repeats every 10.9 Å, with the crystal's lattice held. The vacancy is made by removing Ag⁺, against a uniform background charge. The lattice is r²SCAN+U's, and HSE06's own could give another barrier. r²SCAN+U by the DFT code ran first, and put the saddle that seems to limit the path at 0.42 eV above one form of the vacancy, which needn't be the lowest in r²SCAN+U, with no correction for the cell's size. That isn't HSE06's value. In PET-OMat the perfect supercell is slightly unstable: relaxed from small random shifts, its atoms end up to 0.09 Å from their sites, and its energy falls by 0.7 meV per atom, or 0.09 eV in all. The hops are those of the distorted supercell, with one of each kind standing for the rest. As the potential relaxes it, without DFT, the vacancy can rest in several forms. The lowest turned up only along one of the paths, and is split, with one Ag between two empty sites, Ag1 and Ag2, that lie 6.16 Å apart (that Ag has 4 O at 2.23 to 2.37 Å). Another, which is 0.06 eV lower, is at Ag1. Another, which is 0.09 eV higher, is at Ag2. Those heights are against the first, which is the lowest in the cell of 120 atoms, but not in a larger one. In HSE06, with the potential's correction for the cell's size, Ag1 is the lowest, and Ag2 is 0.05 eV higher and the form that turned up along a path is 0.11 eV higher. Energies are counted from the vacancy's lowest form, and the potential's values, with the same correction for the cell's size, are in brackets. Those values and all of the potential's other figures below come from structures that the potential relaxed and DFT didn't. The vacancy's hop calculated in HSE06 is one from Ag1 to Ag1, of 6.08 Å along a, with its saddle at 0.42 eV (0.48). The potential's own energies, on structures that it relaxed and DFT didn't, give 0.48 eV. Taken as they stand, DFT's give a path along a at 0.42 eV, which includes +0.04 eV for the cell's size, from structures that the potential relaxed and DFT didn't. That figure fails a check, so it may be far off, and doesn't count as a value. In the supercell the potential has 0.52 eV for the saddle that limits its own easiest path, and on the same structures, with no atom moved, a second potential, MACE-MPA-0, has 0.44 eV.", "The remaining notes are on the crystal's structure and ground state.", "The crystal's relaxation began in space group Cm with 15 atoms in the primitive cell, and didn't keep that symmetry.", "The magnetic order is undecided, since the lowest states are too close to rank with confidence.", "Against the structure on which the magnetic orders were first compared, the lowest one's relaxation strains the crystal by up to 1.5% and shifts atoms by up to 0.12 Å."]}, "run_times": {"this_calculation": ["HSE06 single point, 2 runs (60 atoms, 4 k-points, spin-polarised): 61 to 76 s each on 16 vCPUs (AMD EPYC).", "HSE06 single point, 21 runs (119 atoms, 4 k-points, spin-polarised, charged cell): 4.6 to 22 min each on 32 vCPUs (Intel Xeon), summing to 3.3 h.", "r²SCAN+U single point, 7 runs (4 k-points, spin-polarised): from 9 s (60 atoms) to 3.6 min (119 atoms, charged cell) on 16 vCPUs, summing to 11 min.", "The learned potential PET-OMat, relaxations and nudged elastic bands for a vacancy's hops, then single points of the smaller cell in MACE-MPA-0 (119 atoms, at least 6 paths, minima and saddles relaxed again with 239 atoms): 51 min on 16 vCPUs (Intel Xeon).", "The learned potential PET-OMat, finite-difference Hessian to precondition DFT's steps, 4 runs (119 atoms): 2.2 to 2.5 min each on 4 vCPUs (AMD EPYC), summing to 9.3 min.", "r²SCAN+U single point, 12 runs (119 atoms, 4 k-points, spin-polarised, charged cell): 2.9 to 12 min each on 16 vCPUs, summing to 84 min.", "Together these used 147 vCPU-hours."]}}